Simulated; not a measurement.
{"formula": "LiMo2SbO8", "space_group": "C2/c", "property": "surface energy and band edges", "of": {"face": "(0 0 1)", "termination": "half a plane of LiO2, with O at 0.20 Å beneath it as cut"}, "method": {"name": "r²SCAN on a slab, with HSE06 for the band edges that are marked so", "program": "dft", "known_error": "In our tests on ten faces, ionisation energies were on average 0.4 eV off in HSE06 and 0.8 in r²SCAN, and up to 1.1 and 1.7 too low (MgO), and seven faces' affinities 0.3 and 0.4 eV off on average, and up to 0.9 and 1.2; the surface energy is untested."}, "notes": ["The cut leaves half of one plane on each side, and a face that ends in a whole plane can have very different values.", "The slab is bare and stoichiometric. A learned potential (PET-OMat) chose its cut and starting positions, from which r²SCAN relaxed it, with its middle held. A reconstruction may have been missed.", "The values leave out spin–orbit coupling.", "The remaining notes are on the crystal's structure and ground state.", "The gap in r²SCAN is typically 20 to 30% too narrow, by our tests."], "caution": "Some of these results are doubtful; see the notes after them.", "values": {"surface_energy_J_per_m2": 0.51, "ionisation_energy_eV": 7.53, "electron_affinity_eV": 5.44, "ionisation_energy_hse06_eV": 8.0, "electron_affinity_hse06_eV": 5.21, "gap_at_face_eV": 2.09, "tensile_surface_stress_averaged_over_directions_N_per_m": 0.0, "outer_atoms_move_out_from_slab_middle_A": {"O": -0.04, "Li": -0.21}}, "structure": {"cell": {"a": 21.672, "b": 4.943, "c": 5.56, "beta": 100.37}, "sites": [["Li", "4c", 0.25, 0.25, 0], ["Mo", "8f", 0.1387, 0.2481, 0.2825], ["Sb", "4e", 0, 0.69, 0.25], ["O", "8f", 0.0526, 0.4097, 0.1175], ["O", "8f", 0.1048, 0.0454, 0.487], ["O", "8f", 0.1612, 0.4542, 0.9551], ["O", "8f", 0.2102, 0.0931, 0.2811]], "relaxed_in": "r²SCAN", "starting_structure": "a calculated one from the Materials Project", "slab": {"atoms": 144, "thickness_A": 16.4, "surface_cell": {"a": 9.89, "b": 11.11, "gamma": 77.2}}}, "ground_state": {"method": "r²SCAN", "program": "dft", "energy_above_hull_meV_per_atom": 6, "magnetic_order": "none"}, "notes_on_the_results": {"notes": ["Relaxing moves O atoms by up to 1.4 Å, so the values are of a face that has rearranged, and may no longer end as it was cut.", "The cut breaks 7.5 Mo–O (2.22 Å), 5.6 Li–O (2.07 to 2.17 Å) and 3.7 Sb–O (2.21 Å) bonds per nm², for the two new faces together."]}, "run_times": {"this_property": ["The learned potential PET-OMat, first guess at the structure, which DFT may not use (24 atoms): 14 s on 4 vCPUs (AMD EPYC).", "The learned potential PET-OMat, screening and relaxations of candidate slabs, 4 runs: from 5.0 min (at most 128 atoms, 1 face) to 18 min (at most 128 atoms, 16 faces) on 16 vCPUs, summing to 34 min.", "r²SCAN relaxation in a fixed cell, 6 runs (4 k-points, cell with vacuum): from 31 s (96 atoms, 8 steps) to 4.1 min (144 atoms, 8 steps) on 16 vCPUs, summing to 11 min.", "r²SCAN single point, 12 runs: from 7 s (48 atoms, 30 k-points) to 2.0 min (144 atoms, 6 k-points, cell with vacuum) on 16 vCPUs, summing to 10 min.", "r²SCAN single point (24 atoms, 45 k-points): 18 s on 4 vCPUs (Intel Xeon).", "r²SCAN single point with band energies, 3 runs (144 atoms, cell with vacuum): from 73 s (5 k-points, bands at 13 k-points) to 2.7 min (6 k-points, bands at 14 k-points) on 16 vCPUs (AMD EPYC), summing to 5.7 min.", "r²SCAN single point with band energies, 2 runs (24 atoms, bands at 1 k-point): 13 s (25 k-points) and 15 s (36 k-points) on 4 vCPUs (Intel Xeon).", "HSE06 single point with band energies (24 atoms, 36 k-points, bands at 3 k-points): 62 s on 16 vCPUs (Intel Xeon).", "HSE06 single point, 3 runs (96 atoms, cell with vacuum): from 2.4 min (3 k-points) to 2.9 min (4 k-points) on 16 vCPUs (AMD EPYC), summing to 7.9 min.", "Together these used 19 vCPU-hours.", "These runs were for 3 cuts of its faces together."]}}